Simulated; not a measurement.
{"conductor": "W (bcc)", "boundary": "Σ3 (774)/(558)[1-10] asymmetric tilt boundary", "disorientation_deg": 60.0, "series": ["The resistance of grain boundaries in W (bcc): the misorientation of the (111) twin, on other planes through [1-10]", "The resistance of the Σ3 (774)/(558)[1-10] asymmetric tilt boundary in cubic conductors"], "method": "Landauer transmission at zero bias between two semi-infinite perfect crystals, from plane-wave PAW DFT in our DFT code, in r²SCAN, PBEsol, LAK (the meta-GGA of Lebeda, Aschebrock and Kümmel) and PBEsol+SOC (with spin–orbit coupling), all on one structure. The junction's potential comes from a slab of 167 atoms, with about 15 Å or more of each crystal, k-points that span 38 Å or more, a Gaussian smearing of 0.1 eV and no search for lower electronic states. Each crystal's potential comes from a bulk run of its own. The plane waves fade out smoothly around 330 eV in r²SCAN, 330 eV in PBEsol, 570 eV in LAK and 330 eV in PBEsol+SOC. The conductance per area, G, is averaged over the electrons' energies at 300 K, with the atoms at rest, and is summed over 391 inequivalent k-points in r²SCAN, which the program refined. With G₁ and G₂ the perfect crystals' ballistic conductances, the specific resistance is 1/G − (1/G₁ + 1/G₂)/2, a formula that takes the arriving electrons' directions to be randomised. 1 fΩ m² is 10⁻¹⁵ Ω m². In r²SCAN, PBEsol, LAK and PBEsol+SOC we left out the program's second self-consistent run, at 300 K and on refined k-points.", "structure_found_by": "The clean boundary is flat, ordered and at 0 K. 1,126 trials on interatomic potentials, ranked by the learned potential PET-MAD, proposed its forms. r²SCAN relaxed the best in a periodic bicrystal, whose boundaries are about 13 Å apart, and this is the lowest that ended soundly, or the simplest that ties with it. It was then set between two perfect crystals at r²SCAN's lattice, which were held at the offset of that bicrystal's grains, and r²SCAN relaxed the 20 Å between them again, in a slab with about 7 Å or more of each.", "tests": "On 15 ordered grain boundaries in 11 conductors, 25 Å of each crystal in the slab changed the resistance by at most 0.5%. Relaxing a region about 10 Å thicker around each of those boundaries changed its resistance by at most 2%. As a second code, SIESTA with TBtrans repeated 200 of our smaller ordered boundaries in PBEsol, on the same structures and by the same formula. Of those, 95 had a guest, and 183 were drawn at random. It gave no result on 2 more. Our DFT code's whole resistance differed from SIESTA's by a median 1.3%, and by at most 20%.", "lab_check": "This method missed its lab check. As a share of what measured polycrystals show for each boundary crossed, which is itself uncertain by up to twofold, the median resistance of clean coincidence boundaries was about 90% in Al, 20% in Cu and 20% in Ni. Against less certain measurements it was about 50% in Au and 80% in Mo. Aluminium's coherent twin resisted 9 times as much as in its one measurement, in each of two programs. Earlier studies by this method missed too, as real boundaries in bulk metals resisted more than the calculated ones.", "doubts": ["Some of these results are doubtful; see the notes after them."], "results": {"r²SCAN": {"specific_resistance_fOhm_m2": 1.49, "conductance_per_fOhm_m2": 0.3717, "perfect_crystal's_ballistic_conductance_per_fOhm_m2": 0.837, "percent_of_channels_reflected": 55.6, "percent_that_must_reflect_for_want_of_a_channel_at_the_same_wavevector_of_this_cell": 9.5, "program's_estimate_of_the_k_sum's_error_in_the_conductance_percent": 0.8}, "PBEsol": {"specific_resistance_fOhm_m2": 1.41, "conductance_per_fOhm_m2": 0.4008, "perfect_crystal's_ballistic_conductance_per_fOhm_m2": {"lower grain": 0.918, "upper grain": 0.922}, "percent_of_channels_reflected": {"lower grain": 56.3, "upper grain": 56.5}, "percent_that_must_reflect_for_want_of_a_channel_at_the_same_wavevector_of_this_cell": {"lower grain": 10.0, "upper grain": 10.0}, "program's_estimate_of_the_k_sum's_error_in_the_conductance_percent": 0.7}, "LAK": {"specific_resistance_fOhm_m2": 1.72, "conductance_per_fOhm_m2": 0.323, "perfect_crystal's_ballistic_conductance_per_fOhm_m2": 0.728, "percent_of_channels_reflected": 55.6, "percent_that_must_reflect_for_want_of_a_channel_at_the_same_wavevector_of_this_cell": 10.0, "program's_estimate_of_the_k_sum's_error_in_the_conductance_percent": 0.7}, "PBEsol+SOC": {"specific_resistance_fOhm_m2": 1.51, "conductance_per_fOhm_m2": 0.3593, "perfect_crystal's_ballistic_conductance_per_fOhm_m2": {"lower grain": 0.783, "upper grain": 0.786}, "percent_of_channels_reflected": {"lower grain": 54.1, "upper grain": 54.3}, "percent_that_must_reflect_for_want_of_a_channel_at_the_same_wavevector_of_this_cell": {"lower grain": 10.0, "upper grain": 11.0}, "program's_estimate_of_the_k_sum's_error_in_the_conductance_percent": 0.8}}, "range_across_methods_as_percent_of_their_mean": 20.5, "resistivity_that_one_such_boundary_across_a_line_every_10_nm_would_add_uOhm_cm": {"r²SCAN": 14.9, "PBEsol": 14.1, "LAK": 17.2, "PBEsol+SOC": 15.1}, "copper_calculated_likewise": {"boundary": "Σ5 (210)[001] symmetric tilt boundary", "specific_resistance_fOhm_m2": {"r²SCAN": 0.142, "PBEsol": 0.14, "LAK": 0.146}, "this_boundary's_over_that": {"r²SCAN": 10, "PBEsol": 10, "LAK": 12}}, "the_boundary": {"about": "In r²SCAN, for the clean boundary in the periodic bicrystal. A bond joins atoms within 3.83 Å. An atom is disturbed if its neighbours lie, as a root mean square, over a tenth of the shortest bond from their places in either grain.", "lattice_constants_A": [3.169, 3.169, 3.169], "energy_J_m2": 2.517, "excess_volume_A3_per_A2": 0.33, "repeat's_area_A2": 53.6, "the_boundary's_plane_is": "no mirror or glide plane", "disturbed_atoms_per_nm2": 31.7, "net_bonds_missing_per_nm2": 22.4, "shortest_distances_A": {"bicrystal": {"W–W": 2.49}, "bulk": {"W–W": 2.74}}}, "its_electrons": {"method": "r²SCAN", "percent_reflected_at_0.15_eV_below_the_Fermi_level_at_it_and_0.15_eV_above": [54, 56, 60], "least_and_most_Bader_charge_e": {"between_the_crystals": {"W": [-0.22, 0.2]}, "in_the_lower_crystal": {"W": 0.01}}}, "structure": {"repeat_in_the_plane_A": [[4.4816, 0.0, 0.0], [-2.2408, 11.9627, 0.0]], "lower_crystal": {"fills_the_heights_below_A": 3.272, "vectors_A": [[-4.4816, 0.0, 0.0], [-2.2408, -11.9627, 0.0], [0.0, 5.2468, 0.2968]], "atoms_A": [["W", 2.241, 0.0, 6.388]]}, "atoms_between_A": [["W", 0.0, 7.344, 3.424], ["W", 2.241, 0.63, 3.719], ["W", 2.241, 5.879, 4.017], ["W", 2.241, 11.124, 4.311], ["W", 0.0, 4.41, 4.602], ["W", 0.0, 9.658, 4.905], ["W", 2.241, 2.941, 5.197], ["W", 2.241, 8.189, 5.496], ["W", 0.0, 1.477, 5.793], ["W", 0.0, 6.721, 6.09], ["W", 2.241, 0.002, 6.39], ["W", 2.241, 5.249, 6.676], ["W", 2.241, 10.494, 6.98], ["W", 0.0, 3.776, 7.283], ["W", 0.0, 9.029, 7.574], ["W", 2.241, 2.302, 7.882], ["W", 2.241, 7.552, 8.178], ["W", 0.0, 0.837, 8.451], ["W", 0.0, 6.083, 8.767], ["W", 0.0, 11.331, 9.079], ["W", 2.241, 4.615, 9.334], ["W", 2.241, 9.853, 9.665], ["W", 0.0, 3.141, 9.973], ["W", 0.0, 8.392, 10.223], ["W", 2.241, 1.674, 10.554], ["W", 2.241, 6.915, 10.853], ["W", 0.0, 0.235, 11.047], ["W", 0.0, 5.443, 11.429], ["W", 0.0, 10.694, 11.824], ["W", 2.241, 4.022, 11.889], ["W", 2.241, 9.201, 12.324], ["W", 0.0, 7.751, 12.762], ["W", 0.0, 2.448, 12.788], ["W", 2.241, 11.608, 13.481], ["W", 2.241, 6.205, 13.667], ["W", 2.241, 3.352, 14.29], ["W", 2.241, 0.681, 14.448], ["W", 0.0, 9.898, 14.627], ["W", 0.0, 7.131, 15.176], ["W", 0.0, 4.442, 15.318], ["W", 0.0, 1.718, 15.612], ["W", 2.241, 10.901, 15.938], ["W", 2.241, 8.215, 16.211], ["W", 2.241, 5.482, 16.489], ["W", 2.241, 2.755, 16.836], ["W", 2.241, 0.023, 17.098], ["W", 0.0, 9.257, 17.382], ["W", 0.0, 6.521, 17.724], ["W", 0.0, 3.802, 17.992], ["W", 0.0, 1.065, 18.28], ["W", 2.241, 10.305, 18.593], ["W", 2.241, 7.578, 18.881], ["W", 2.241, 4.848, 19.178], ["W", 2.241, 2.114, 19.49], ["W", 0.0, 11.348, 19.78], ["W", 0.0, 8.622, 20.07], ["W", 0.0, 5.891, 20.381], ["W", 0.0, 3.163, 20.669], ["W", 0.0, 0.433, 20.967], ["W", 2.241, 9.667, 21.262], ["W", 2.241, 6.942, 21.563], ["W", 2.241, 4.213, 21.858], ["W", 2.241, 1.485, 22.146], ["W", 0.0, 10.723, 22.441], ["W", 0.0, 7.996, 22.745]], "upper_crystal": {"fills_the_heights_above_A": 22.892, "vectors_A": [[4.4816, 0.0, 0.0], [-2.2408, 11.9627, 0.0], [0.0, -2.7283, 0.2968]], "atoms_A": [["W", 2.241, -0.613, 19.776]]}}, "notes_on_the_results": {"doubts": ["In the transmission's longer slab r²SCAN leaves a force of 0.13 eV/Å on a relaxed atom."]}, "run_times": ["r²SCAN relaxation between two leads, in our DFT code (113 atoms): 227 s on 32 vCPUs (AMD EPYC 9755).", "r²SCAN transmission in our DFT code (167 atoms): 2,469 s on 32 vCPUs (Intel Xeon).", "PBEsol transmission in our DFT code (167 atoms): 4,954 s on 32 vCPUs (AMD EPYC 9755).", "LAK transmission in our DFT code (167 atoms): 2,577 s on 32 vCPUs (AMD EPYC).", "PBEsol+SOC transmission in our DFT code (167 atoms): 977 s on one H100."]}